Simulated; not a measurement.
{"formula": "Na2Tm2B2TeO10", "space_group": "P2_1/c", "property": "Bader charges", "method": {"name": "r²SCAN, with Bader's analysis of the density", "program": "our DFT code", "known_error": "In our tests on ten compounds of lanthanides with 4f in the core, our DFT code's charge on the lanthanide was 0.03 to 0.08 e higher than VASP's, and no other element's differed by more."}, "notes": ["Sites are numbered by element in the order of the structure's list, and are given only where an element's atoms differ by 0.05 e or more.", "A Bader charge is not an oxidation state: in a salt it's usually smaller, and in an alloy it also counts how the atoms share the space.", "Our own script averages the atoms' charges, and gives any maximum of the density on a bond between two like atoms of a non-metal or metalloid to those atoms.", "The values leave out spin–orbit coupling.", "The remaining notes are on the crystal's structure and ground state.", "Tm is calculated as trivalent, with its 4f electrons held in the core, so their moment and levels are left out. Its PAW file is pslibrary's, regenerated with an added f projector that was set by agreement with VASP.", "Tm's empty 4f level may really lie below the conduction band, and narrow the gap.", "The gap in r²SCAN is usually too narrow, unless a real 4f level lies inside it.", "The ground state's values with spin–orbit coupling are our DFT code's without it, plus the changes that VASP finds in r²SCAN, since our DFT code can't add it with our PAW files that hold 4f electrons in the core."], "structure": {"cell": {"a": 6.253, "b": 9.816, "c": 6.658, "beta": 103.54}, "sites": [["Na", "4e", 0.4153, 0.1108, 0.83], ["Tm", "4e", 0.1264, 0.6664, 0.0225], ["B", "4e", 0.3373, 0.0999, 0.3725], ["Te", "2a", 0, 0, 0], ["O", "4e", 0.0041, 0.1516, 0.8211], ["O", "4e", 0.1621, 0.6168, 0.3623], ["O", "4e", 0.1959, 0.0611, 0.4904], ["O", "4e", 0.2915, 0.0629, 0.1614], ["O", "4e", 0.4778, 0.6715, 0.0521]], "relaxed_in": "r²SCAN", "starting_structure": "a measured one from the Crystallography Open Database"}, "values": {"mean_charges_e": {"Na": 0.89, "Tm": 2.26, "B": 2.41, "Te": 3.43, "O": -1.46}, "charges_of_unlike_sites_e": {"O1": -1.33, "O2": -1.32, "O3": -1.58, "O4": -1.47, "O5": -1.58}, "mean_basin_volumes_Å3": {"Na": 8.6, "Tm": 12.1, "B": 1.5, "Te": 8.4, "O": 14.6}}, "ground_state": {"method": "r²SCAN", "program": "our DFT code", "energy_above_hull_meV_per_atom": 0, "magnetic_order_without_4f_moments": "none"}, "run_times": {"this_property": ["Our DFT code, r²SCAN single point with Bader charges (34 atoms, 100 k-points): 25 s on 16 vCPUs (AMD EPYC)."]}}